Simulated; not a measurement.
{"formula": "MnSeO4·5H2O", "space_group": "P-1", "property": "band gap", "method": {"name": "HSE06, without phonons or spin–orbit coupling", "program": "dft", "known_error": "We have no test on such salts of divalent manganese, and in our tests on ten ionic halides without moments, to which it gave 4 to 6 eV, HSE06 was 1.1 to 2.6 eV narrower than the measured band gap."}, "notes": ["Excitations within a partly filled d shell can absorb light far below this gap.", "Coordinates of k are in the reciprocal axes of the conventional cell.", "The remaining notes are on the crystal's structure and ground state.", "r²SCAN+U+rVV10 can choose the wrong magnetic order, or give one to a crystal that really has none."], "caution": "The crystal's structure or ground state is in some doubt; see the notes after the results.", "values": {"band_gap_eV": 4.06, "gap_type": "direct", "valence_top_at": "Γ", "conduction_bottom_at": "Γ", "least_direct_gap_eV": 4.06, "sizes_of_the_largest_moments_within_atomic_spheres_μB": {"Mn": 4.28}}, "structure": {"cell": {"a": 6.235, "b": 6.333, "c": 10.614, "alpha": 76.39, "beta": 82.23, "gamma": 70.71}, "sites": [["Mn", "1a", 0, 0, 0], ["Mn", "1g", 0, 0.5, 0.5], ["H", "2i", 0.103, 0.3219, 0.0973], ["H", "2i", 0.1304, 0.1481, 0.7102], ["H", "2i", 0.1656, 0.6207, 0.8774], ["H", "2i", 0.2231, 0.8012, 0.5112], ["H", "2i", 0.2526, 0.6203, 0.6442], ["H", "2i", 0.2621, 0.9362, 0.2977], ["H", "2i", 0.2955, 0.1089, 0.3702], ["H", "2i", 0.3592, 0.1518, 0.6301], ["H", "2i", 0.3599, 0.1739, 0.8678], ["H", "2i", 0.447, 0.901, 0.8911], ["Se", "2i", 0.3573, 0.5244, 0.211], ["O", "2i", 0.0275, 0.7285, 0.9088], ["O", "2i", 0.1491, 0.7033, 0.5752], ["O", "2i", 0.174, 0.7841, 0.1757], ["O", "2i", 0.1947, 0.1879, 0.6229], ["O", "2i", 0.2918, 0.4038, 0.3604], ["O", "2i", 0.3146, 0.0354, 0.8986], ["O", "2i", 0.3402, 0.9462, 0.3685], ["O", "2i", 0.3538, 0.367, 0.1092], ["O", "2i", 0.3866, 0.4498, 0.7933]], "relaxed_in": "r²SCAN+U+rVV10 (U = 1.7 eV on Mn)", "starting_structure": "a measured one from the Crystallography Open Database"}, "ground_state": {"method": "r²SCAN+U+rVV10", "program": "dft", "energy_above_hull_meV_per_atom": 14, "band_gap_eV": 2.78, "magnetic_order": "ferromagnetic", "kind_of_order_is_decided_in_this_method": false}, "notes_on_the_results": {"notes": ["Both edges belong to the majority spin.", "The valence bands are as high at the zone-boundary point k = (0, 0, 0.5), to within 0.01 eV.", "The remaining notes are on the crystal's structure and ground state.", "The magnetic order is undecided, since the lowest states are too close to rank with confidence.", "The gap depends on the order: in r²SCAN+U+rVV10 and on the same k-points, another state, with opposed spins and no net moment, has a gap that is 0.08 eV wider."]}, "run_times": {"this_property": ["HSE06 single point with band energies (42 atoms, 24 k-points, bands at 4 k-points, spin-polarised): 78 s on 16 vCPUs (AMD EPYC)."]}}